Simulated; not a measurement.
{"formula": "LaCuAsO", "space_group": "P4/nmm", "property": "electric field gradients and quadrupole couplings", "method": {"name": "r²SCAN", "program": "dft", "known_error": "In our tests on 74 crystals, 83 quadrupole couplings of various elements lay typically 10% from the measured ones, and within 25% four times in five, though small ones can be far off."}, "notes": ["The gradients are for atoms at rest. Vzz is the tensor's principal value of largest size. A coupling is the size of eQVzz/h, for the isotope's tabulated quadrupole moment Q (Stone, IAEA, INDC(NDS)-0833, 2021)."], "caution": "Some of these results are doubtful; see the notes after them.", "values": {"sites": {"La": {"Vzz_1e21_V_per_m2": 7.69, "asymmetry": 0.0, "isotope": "139La", "quadrupole_coupling_size_MHz": 38.3, "highest_NQR_line_MHz": 8.2}, "Cu": {"Vzz_1e21_V_per_m2": 0.6, "asymmetry": 0.0, "Vzz_axis": "along c", "isotope": "63Cu", "quadrupole_coupling_size_MHz": 3.2, "highest_NQR_line_MHz": 1.6}, "As": {"Vzz_1e21_V_per_m2": null}, "O": {"Vzz_1e21_V_per_m2": 0.85, "asymmetry": 0.0, "isotope": "17O", "quadrupole_coupling_size_MHz": 0.523, "highest_NQR_line_MHz": 0.157}}}, "structure": {"origin_choice": 2, "cell": {"a": 4.095, "c": 8.586}, "sites": [["La", "2c", 0.25, 0.25, 0.3584], ["Cu", "2a", 0.75, 0.25, 0], ["As", "2c", 0.25, 0.25, 0.848], ["O", "2b", 0.75, 0.25, 0.5]], "relaxed_in": "r²SCAN", "starting_structure": "a calculated one from the Open Quantum Materials Database"}, "ground_state": {"method": "r²SCAN", "program": "dft", "energy_above_hull_meV_per_atom": 0, "magnetic_order": "none"}, "notes_on_the_results": {"notes": ["In 10²¹ V/m², Vzz comes out as +0.11 (asymmetry 0.00) at As. That isn't given as a value, since it changes much with the k-points.", "At Cu, a coarser mesh of k-points changes the gradient by 9%.", "By Löwdin's projections, Cu's d orbitals hold 9.68 electrons, and dxy + dx²−y² − (dxz + dyz)/2 − dz² is −0.01, with z along the axis of Vzz. These counts move charge from anions to cations, so they compare only between sites with like neighbours, and to about 0.03 electron. A positive imbalance makes Vzz more positive, but uneven p orbitals, which aren't counted, often outweigh it.", "At La and O, a coarser mesh of k-points may change the gradient by up to a quarter, or by 0.04 × 10²¹ V/m² where it is small."]}, "run_times": {"this_property": ["r²SCAN single point with electric field gradients (8 atoms, 2,700 k-points): 16 s on 16 vCPUs (AMD EPYC).", "r²SCAN single point with electric field gradients (8 atoms, 1,210 k-points): 32 s on 4 vCPUs (AMD EPYC).", "r²SCAN single point (8 atoms, 576 k-points): 30 s on 4 vCPUs (AMD EPYC).", "Together these used 8.4 vCPU-minutes."]}}